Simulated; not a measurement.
{"formula": "Cd4Se3S", "space_group": "Pmn2_1", "property": "point defect", "of": {"defect": "Eu on Cd's site", "site": ["Cd", "4b", 0.2437, 0.6707, 0.0009]}, "method": {"name": "r²SCAN+rVV10 supercell at one k-point, searched from several starting structures in PBEsol, corrected for its size, and set against HSE06's band edges", "program": "VASP 6.6.1, with our DFT code for the band edges and the permittivity, and pydefect 0.10.1 for the correction", "known_error": "Levels of a 4f shell weren't checked against measurement, but in r²SCAN Eu's lay 1.1 and 2.9 eV nearer the valence band, in two crystals, than an empirical model of spectra puts them; formation energies were 0.5 eV off for Schottky and Frenkel pairs, nearly all in halides, and a like calculation of neutral oxygen vacancies was 0.8 eV off."}, "notes": ["Where Eu has a partly filled d or f shell, its levels are less sure, since r²SCAN misplaces such a shell. Spin–orbit coupling is left out, though it is strong in the f shell of Eu.", "Each charge's spin was set by Hund's rule. Only the nearest neighbours are listed, so longer bonds may be left out.", "The remaining notes are on the crystal's structure and ground state.", "The gap in r²SCAN+rVV10 is typically 20 to 30% too narrow, by our tests."], "caution": "Some of these results are doubtful; see the notes after them.", "structure": {"cell": {"a": 8.544, "b": 7.399, "c": 6.966}, "sites": [["Cd", "2a", 0, 0.1551, 0], ["Cd", "2a", 0, 0.83, 0.4846], ["Cd", "4b", 0.2437, 0.6707, 0.0009], ["Se", "2a", 0, 0.1633, 0.6203], ["Se", "4b", 0.2491, 0.3324, 0.1211], ["S", "2a", 0, 0.8316, 0.1202]], "relaxed_in": "r²SCAN+rVV10", "starting_structure": "a calculated one from the Alexandria database"}, "values": {"host_band_gap_eV": 1.72, "stable_charges": [1, 0], "transition_levels": [{"charges": "+1/0", "above_valence_band_eV": 0.66, "below_conduction_band_eV": 1.06}], "formation_energy_with_fermi_level_at_valence_band_top_eV": {"+1": 0.5, "0": 1.16}, "formation_energy_with_fermi_level_in_mid_gap_eV": 1.16, "growth_for_these_energies": {"favours_the_defect": "most", "chemical_potentials_from_elements_at_0_K_eV": {"Eu": -3.42, "Cd": 0.0}, "in_equilibrium_with": ["solid CdSe from the Materials Project", "solid EuS from the Materials Project"]}, "unpaired_electrons": {"+1": 6, "0": 7}, "capture_of_a_carrier": {"charge_before": 1, "captures": "electron", "zero_phonon_line_eV": 1.06, "relaxation_energy_eV": 0.14, "mean_phonon_energy_meV": null, "huang_rhys_factor": null, "classical_barrier_to_nonradiative_capture_eV": null, "emission_peak_if_radiative_eV": 0.92, "emission_width_at_300_K_eV": 0.2}}, "ground_state": {"method": "r²SCAN+rVV10", "program": "our DFT code", "energy_above_hull_meV_per_atom": 2, "magnetic_order": "none"}, "notes_on_the_results": {"notes": ["Charges from +1 to −1 were calculated, in a supercell of 48 atoms whose images lie 10.2 Å apart. There, at one mean-value k-point, away from Γ, VASP relaxed ten defect structures with PBEsol, and then, with r²SCAN+rVV10, the best at each charge that the defect held. A relaxation stops, often at its first step in the second functional, once it is predicted to gain under 4 meV more in the first or 8 meV in the second, and that gain is counted. One that runs out of steps may have up to 50 meV left. The size correction (after Kumagai and Oba) uses a static permittivity of 9.2 to 9.8 by axis. Of three sites it is on the one that is lowest at a charge of +1, by 0.05 and 0.05 eV in PBEsol. Its other charges were started only there, and on another site its levels may differ.", "Aligned by the mean electrostatic potential, HSE06's valence-band top lies 0.29 eV below r²SCAN+rVV10's, and its conduction-band bottom 0.25 eV above r²SCAN+rVV10's, whose gap is 1.19 eV with the supercell's settings. Unless it is said below, a deep level stays put while those edges move, so its depth changes by that edge's shift.", "At a charge of +1, with six unpaired electrons and 94% of the atoms' spin on one Eu, it has 1 S at 2.69 Å and 3 Se at 2.82 Å, where Cd had 1 S at 2.54 Å and 3 Se at 2.64 Å. At a charge of 0, with seven unpaired electrons and 98% of the atoms' spin on one Eu, it has 1 S at 2.76 Å and 3 Se at 2.89 Å, where Cd had 1 S at 2.54 Å and 3 Se at 2.64 Å.", "These energies put the crystal 2 meV per atom above its competing phases of other formulas, which is within the functional's error, so it is taken as level with them, which narrows the chemical potentials' range or fixes them.", "At a charge of +1 the defect can capture an electron from the conduction-band bottom, which frees 1.06 eV. The atoms then move, by 1.3 amu^½ Å in mass-weighted distance, and give 0.14 eV to phonons, so the emission peaks at 0.92 eV. Of that relaxation, 0.08 eV is the correction for the cell's size, mostly for the ions' polarisation beyond it. The motion and its forces are only those within the cell. They relax too little within the cell for the phonons' energy to be told from noise, but by a classical estimate the band is 0.20 eV wide at half its height at 300 K. As it came, that energy is 23 meV, for a Huang–Rhys factor of 6.0, which is only for information. The two states' parabolas cross 1.5 eV up, which is the classical barrier to capture without light. Any error in HSE06's gap passes into these energies. This isn't the light of a transition within Eu's own d or f shells, which wasn't calculated. With so little relaxation the barrier can't be told from noise either. In our tests in GaN, this method's emission peaks were 0.15 to 0.9 eV too low."]}, "run_times": {"this_property": ["Our DFT code, r²SCAN single point, 2 runs (16 atoms): 14 s (24 k-points) and 53 s (96 k-points) on 4 vCPUs (AMD EPYC).", "Our DFT code, r²SCAN single point with band energies (16 atoms, 24 k-points, bands at 54 k-points): 22 s on 16 vCPUs (AMD EPYC).", "Our DFT code, r²SCAN single point with band energies, 2 runs (16 atoms, bands at 4 k-points): 22 s (24 k-points) and 43 s (54 k-points) on 4 vCPUs (AMD EPYC).", "Our DFT code, HSE06 single point (16 atoms, 36 k-points): 3.8 min on 16 vCPUs (AMD EPYC).", "Our DFT code, r²SCAN DFPT Γ-point phonons, permittivity and Born charges with their ground state (16 atoms, 54 k-points, 250-point k-mesh for the density and further k-points of its own for the field's response): 6.5 min on 16 vCPUs (AMD EPYC).", "pydefect, finite-size charge corrections, 10 runs: 2 to 3 s each on 4 vCPUs, summing to 22 s.", "Its runs, timed or not, include those on the perfect crystal, and any on an element, but not those behind its hull of competing phases."]}}